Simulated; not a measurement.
{"formula": "Tl2UBr5Cl", "space_group": "I4mm", "property": "band gap", "method": {"name": "HSE06, without phonons or spin–orbit coupling", "program": "dft", "known_error": "We have no test on such magnets, and in our tests on four magnetic dioxides of actinides HSE06 missed the measured gap by 0.3 eV on average."}, "notes": ["Whether the gap is direct is judged in the zone of the magnetic cell, which is twice as large as the crystal's primitive cell and folds its bands.", "Spin–orbit coupling, which is left out, splits a partly filled f shell, and may change this gap markedly.", "The remaining notes are on the crystal's structure and ground state.", "A partly filled 5f shell has several states in r²SCAN, and a calculation can end in one that is up to 0.1 eV per atom above the lowest, with another gap and another ranking of the magnetic orders.", "The ground state's moments on uranium are the spins alone, without the orbital moments that spin–orbit coupling brings. The real moments on uranium, and their order, may be quite different, or they may vanish.", "r²SCAN puts the filled 5f levels of uranium too high and the empty ones too low, so the real gap may be much wider than r²SCAN's, as it was by 1.5 to 2 eV in our tests of three dioxides.", "r²SCAN+rVV10 can choose the wrong magnetic order, or give one to a crystal that really has none."], "caution": "Some of these results are doubtful; see the notes after them.", "values": {"band_gap_eV": 3.08, "gap_type": "indirect, but nearly direct", "least_direct_gap_eV": 3.1, "band_gap_with_spin_orbit_eV": null}, "structure": {"cell": {"a": 7.603, "c": 10.39}, "sites": [["Tl", "4b", 0, 0.5, 0], ["U", "2a", 0, 0, 0.2225], ["Br", "2a", 0, 0, 0.9595], ["Br", "8c", 0.2423, 0.2423, 0.7139], ["Cl", "2a", 0, 0, 0.4693]], "relaxed_in": "r²SCAN+rVV10", "starting_structure": "a calculated one from the Alexandria database"}, "ground_state": {"method": "r²SCAN+rVV10", "program": "dft", "energy_above_hull_meV_per_atom": 64, "band_gap_eV": 0.69, "band_gap_with_spin_orbit_eV": 0.77, "magnetic_order": "antiferromagnetic", "kind_of_order_is_decided_in_this_method": false}, "notes_on_the_results": {"notes": ["HSE06's state is the lower of two that were found with the d or f orbitals filled differently, by 8 meV per atom.", "HSE06 with spin–orbit coupling isn't set up here for magnets. The change that the coupling makes in r²SCAN+rVV10 would leave a gap of 3.16 eV, but what it does to this partly filled shell there needn't hold in HSE06.", "The remaining notes are on the crystal's structure and ground state.", "The crystal's relaxation moved far from the starting structure.", "The magnetic order is undecided, since the lowest states are too close to rank with confidence. The spins lie 7.5 Å or more apart and hardly couple, so they would be paramagnetic at all but the lowest temperatures.", "The gap depends on the order: in r²SCAN+rVV10 and on the same k-points, another state, with a net moment of 2.0 μB per formula unit, has a gap that is 0.09 eV narrower."]}, "run_times": {"this_property": ["HSE06 single point with band energies, 2 runs (18 atoms, 16 k-points, bands at 3 k-points, spin-polarised): 4.6 to 6.5 min each on 32 vCPUs.", "PBEsol+U single point, 2 runs (18 atoms, 4 k-points, spin-polarised): 23 to 25 s each on 4 vCPUs (Intel Xeon).", "PBEsol+U search for the lowest filling of the orbitals (18 atoms, 4 k-points, spin-polarised, light settings): 3.6 min on 4 vCPUs (Intel Xeon).", "Together these used 6.2 vCPU-hours."]}}